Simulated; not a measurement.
{"formula": "Cu3TaTe3Se", "space_group": "R3m", "property": "Seebeck coefficient against doping and temperature", "of": {"carriers": "holes"}, "method": {"name": "Boltzmann equation at a constant relaxation time, on HSE06's bands with spin–orbit coupling, as our own script fitted them to its levels and r²SCAN's", "program": "The DFT code and BoltzTraP2 26.3.1", "known_error": "In our only tests with gaps over 1 eV in r²SCAN, on three oxides and TiCoSb, whose gaps reach 2.2 eV, it fell short of all 14 measured coefficients, typically by a third."}, "notes": ["BoltzTraP2 interpolated the bands from 192 k-points that symmetry leaves distinct, and misses further points near the edges by about 2 meV.", "Each mass is that of one parabolic band with as many holes and the same conductivity or Seebeck coefficient.", "The values without an axis are for grains of all orientations side by side.", "While one sign of carrier conducts, the coefficient depends on how the relaxation time changes with energy, and not on its length. The second set of values has scattering in proportion to the density of states, which in doped crystals missed measurements by more, nearly always falling short, and sometimes had the wrong sign.", "Doping only moves the Fermi level in the static crystal's bands, which is crude at 10²¹ per cm³. Phonon drag and polarons are left out, and whether the crystal can be so doped or so heated isn't calculated.", "The remaining notes are on the crystal's structure and ground state.", "r²SCAN+rVV10 puts Cu's and Ag's filled d levels too high, so such a compound's gap is typically 0.6 to 1.1 eV too narrow, and can close."], "caution": "Some of these results are doubtful; see the notes after them.", "values": {"net_doping_per_cm3": [1e+18, 1e+19, 1e+20, 1e+21], "seebeck_coefficient_microvolt_per_K": {"300 K": [380, 191, 61, 39], "600 K": [479, 285, 128, 73], "900 K": [557, 362, 193, 102]}, "seebeck_coefficient_with_scattering_by_density_of_states_microvolt_per_K": {"300 K": [331, 145, 21, -6], "600 K": [413, 219, 54, -12], "900 K": [468, 272, 93, -10]}, "seebeck_coefficient_by_axis_microvolt_per_K": {"a": {"300 K": [381, 192, 60, 34], "600 K": [476, 282, 122, 64], "900 K": [549, 354, 182, 91]}, "c": {"300 K": [378, 190, 66, 47], "600 K": [486, 293, 144, 88], "900 K": [578, 384, 219, 120]}}, "conductivity_over_relaxation_time_1e18_per_ohm_m_s": {"300 K": [0.064, 0.63, 5.3, 34], "600 K": [0.057, 0.57, 4.9, 31], "900 K": [0.049, 0.49, 4.3, 28]}, "conductivity_over_relaxation_time_by_axis_1e18_per_ohm_m_s": {"a": {"300 K": [0.072, 0.71, 5.9, 32], "600 K": [0.064, 0.63, 5.4, 30], "900 K": [0.054, 0.53, 4.6, 26]}, "c": {"300 K": [0.049, 0.47, 4.0, 37], "600 K": [0.044, 0.43, 4.0, 35], "900 K": [0.04, 0.4, 3.8, 31]}}, "undoped_seebeck_coefficient_microvolt_per_K": {"900 K": 419}, "undoped_seebeck_coefficient_with_scattering_by_density_of_states_microvolt_per_K": {"900 K": 854}, "undoped_seebeck_coefficient_by_axis_microvolt_per_K": {"a": {"900 K": 459}, "c": {"900 K": 322}}, "undoped_conductivity_over_relaxation_time_1e18_per_ohm_m_s": {"900 K": 0.00039}, "undoped_conductivity_over_relaxation_time_by_axis_1e18_per_ohm_m_s": {"a": {"900 K": 0.00041}, "c": {"900 K": 0.00034}}, "undoped_carriers_of_each_sign_per_cm3": {"900 K": 5800000000000000.0}, "fermi_level_below_the_valence_band_top_eV": {"300 K": [-0.05, 0.02, 0.16, 0.46], "600 K": [-0.16, -0.03, 0.14, 0.43], "900 K": [-0.3, -0.12, 0.1, 0.4]}, "conductivity_mass_in_electron_masses": {"300 K": [0.44, 0.45, 0.53, 0.84], "600 K": [0.49, 0.5, 0.57, 0.9], "900 K": [0.57, 0.58, 0.65, 1.0]}, "seebeck_mass_in_electron_masses": {"300 K": [0.41, 0.41, 0.45, 1.3], "600 K": [0.45, 0.45, 0.53, 1.3], "900 K": [0.55, 0.56, 0.65, 1.2]}, "highest_power_factor_over_relaxation_time_1e10_W_per_m_K2_s": {"300 K": 5.0, "600 K": 17, "900 K": 29}, "doping_at_that_power_factor_per_cm3": {"300 K": 1e+21, "600 K": 1e+21, "900 K": 1e+21}, "seebeck_coefficient_at_that_power_factor_microvolt_per_K": {"300 K": 39, "600 K": 73, "900 K": 102}, "with_a_coefficient_of_at_least_100_microvolt_per_K": {"highest_power_factor_over_relaxation_time_1e10_W_per_m_K2_s": {"300 K": 2.5, "600 K": 10}, "doping_at_that_power_factor_per_cm3": {"300 K": 2e+19, "600 K": 2e+20}, "seebeck_coefficient_at_that_power_factor_microvolt_per_K": {"300 K": 137, "600 K": 100}}, "gap_of_these_bands_eV": 1.6}, "structure": {"cell": {"a": 8.21, "c": 10.213}, "sites": [["Cu", "9b", 0.1645, 0.8355, 0], ["Ta", "3a", 0, 0, 0.1674], ["Te", "9b", 0.1757, 0.8243, 0.2537], ["Se", "3a", 0, 0, 0.9283]], "relaxed_in": "r²SCAN+rVV10", "starting_structure": "a guess, made by putting other elements into another crystal's structure, and relaxing or resizing it with learned potentials"}, "ground_state": {"method": "r²SCAN+rVV10", "program": "dft", "energy_above_hull_meV_per_atom": 2, "magnetic_order": "none"}, "notes_on_the_results": {"notes": ["The bands are r²SCAN's, corrected by a fit to HSE06's own levels at 36 k-points. Near the edges the fit misses a point that is left out of it by about 4 meV, on average.", "The bands have a gap of 1.60 eV, against a gap of 1.17 eV in r²SCAN with spin–orbit coupling.", "Within 0.3 eV of their top, the valence bands have maxima at the zone-boundary point k = (0, 0, 1.5) (one valley) and at the zone-boundary point k = (0, 0, 1.5) (one valley, 0.26 eV lower). Here k is in the reciprocal axes of the conventional cell. Valleys with a barrier of under 15 meV between them count as one.", "The undoped values hang on the gap, and the coefficient above all on the assumption that electrons and holes have the same relaxation time. At 900 K they hold only for a perfect crystal, since a real one's defects can outnumber so few carriers. At 900 K the coefficient can be tens of μV/K off, since the sums count no state over 18 kT from the Fermi level. At 300 and 600 K the gap is too wide for the sums to give them.", "The highest power factor is sought among the dopings of 10¹⁷ to 10²¹ per cm³ that give the coefficient the carriers' own sign, and leave the Fermi level within 0.5 eV of the gap. At 300, 600 and 900 K it is still rising at one of those limits. At 300 and 600 K its coefficient is under 100 μV/K in size, so the carriers' own conduction of heat would leave a poor thermoelectric."]}, "run_times": {"this_property": ["r²SCAN single point, 2 runs (8 atoms): 11 s (54 k-points) and 22 s (200 k-points) on 4 vCPUs (AMD EPYC).", "r²SCAN single point with band energies, 2 runs (8 atoms, 54 k-points): 16 s (bands at 21 k-points) and 17 s (bands at 36 k-points) on 4 vCPUs (AMD EPYC).", "r²SCAN+SOC single point with band energies, 4 runs (8 atoms, 54 k-points): from 19 s (bands at 31 k-points) to 45 s (bands at 68 k-points) on 16 vCPUs (Intel Xeon), summing to 2.5 min.", "r²SCAN+SOC single point with band energies, 2 runs (8 atoms, 54 k-points): 53 s (bands at 10 k-points) and 71 s (bands at 6 k-points) on 4 vCPUs (Intel Xeon).", "Gaussian-process model of a hybrid's correction to the bands, 3 runs: 2 s each on 4 vCPUs (AMD EPYC), summing to 6 s.", "HSE06+SOC single point with band energies, 2 runs (8 atoms, 3×3×3 k-mesh, light settings): 7.3 min (bands at 18 k-points) and 8.3 min (bands at 12 k-points) on 16 vCPUs (Intel Xeon).", "BoltzTraP2, band interpolation and Boltzmann transport (8 atoms, 16 bands, 192 irreducible k-points): 7 s on 4 vCPUs (AMD EPYC).", "BoltzTraP2, band interpolation and search for valleys (8 atoms, 16 bands, 192 irreducible k-points): 2 s on 4 vCPUs (AMD EPYC).", "Together these used 5.0 vCPU-hours."]}}